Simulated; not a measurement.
{"formula": "AgCuZnSnSe4", "space_group": "I-4", "property": "dielectric response", "method": {"name": "r²SCAN perturbation theory for the field, and r²SCAN+rVV10 finite displacements for the vibrations, at 0 K", "program": "dft", "known_error": "In our tests against measurements, in r²SCAN, electronic permittivities were typically 5% off (81 crystals)."}, "notes": ["The remaining notes are on the crystal's structure and ground state.", "The ground state's two gaps alone don't show whether spin–orbit coupling has inverted the bands.", "r²SCAN+rVV10 puts Cu's and Ag's filled d levels too high, so such a compound's gap is typically 0.6 to 1.1 eV too narrow, and can close."], "caution": "Some of these results are doubtful; see the notes after them.", "values": {"static_permittivity": null, "electronic_permittivity": null, "ionic_permittivity": null, "refractive_index": null, "principal_refractive_indices": null, "birefringence": null, "reflectance_below_the_gap": null, "electronic_polarisability_Å3_per_formula_unit": null, "static_permittivity_tensor": null, "electronic_permittivity_tensor": null, "born_charges_e": null, "infrared_active_frequencies_cm-1": null, "permittivity_that_each_adds": null, "other_optical_frequencies_cm-1": null, "highest_polar_longitudinal_frequency_cm-1": null}, "structure": {"cell": {"a": 5.806, "c": 11.521}, "sites": [["Ag", "2a", 0, 0, 0], ["Cu", "2c", 0, 0.5, 0.25], ["Zn", "2b", 0, 0, 0.5], ["Sn", "2d", 0, 0.5, 0.75], ["Se", "8g", 0.2257, 0.2497, 0.3726]], "relaxed_in": "r²SCAN+rVV10", "starting_structure": "a calculated one from the Open Quantum Materials Database"}, "ground_state": {"method": "r²SCAN+rVV10", "program": "dft", "energy_above_hull_meV_per_atom": 21, "magnetic_order": "none"}, "notes_on_the_results": {"notes": ["The numbers that follow are only as calculated, and are too unsure to count as results. In r²SCAN+rVV10 the least direct gap is only 0.11 eV, which is too small for us to rely on the response to a field. The response to a field didn't converge with the k-points. The DFT code puts the error of ε∞ at 12.", "Electronic permittivity ε∞, with the ions held: 12.21 in the plane of a and b and 11.75 along c, with a mean of 12.06. Well below the gap and above the vibrations, the mean gives a refractive index of 3.472, and the birefringence is 0.067, with the lower index for a field along c. The least direct gap is only 0.11 eV in r²SCAN, whose gaps are usually too narrow, so the electronic permittivity and the figures that follow from it may be too large. In our tests r²SCAN's ε∞ was 7% above measurement in GaAs, but 29% in Cu₂O, whose band edge has d states.", "Born charges in e, as means over directions: Ag +1.20, Cu +1.08, Zn +2.16 (principal values +1.96, +1.96 and +2.56), Sn +3.01, Se −1.86 (principal values −2.72, −1.60 and −1.26).", "Static permittivity, with the ions free and the cell held: 14.7 in the plane of a and b and 14.6 along c, with a mean of 14.6. Of the 2.58 that the ions add to the mean permittivity, 0.57 comes from the vibration at 208 cm⁻¹ (kinetic energy 53% Se and 39% Zn), 0.44 from that at 219 cm⁻¹ (59% Se and 40% Sn) and 0.43 from that at 221 cm⁻¹ (65% Se, 17% Sn and 17% Zn). The lowest vibration that adds 0.1 or more is at 134 cm⁻¹ (32% Cu, 30% Ag, 19% Se and 12% Zn), and adds 0.10. The polar vibrations' mean frequency, weighted by what each adds and taken over inverse squares, is 184 cm⁻¹. That leaves out those under 75 cm⁻¹, which together add only 0.09.", "Optical vibrations at Γ, without the longitudinal shift, in cm⁻¹: 38* (×2), 52*, 74*, 75* (×2), 134* (×2), 147*, 166, 172*, 174, 176* (×2), 190, 208* (×2), 219*, 219* (×2), 221*. Those marked * are infrared-active. The lowest optical vibration's kinetic energy is 40% Ag, 32% Se and 18% Cu, and the highest one's 65% Se, 17% Sn and 17% Zn. With the field that a long polar wave brings, the highest frequency in any direction is 235 cm⁻¹.", "Spin–orbit coupling may invert the bands, and these values, which leave it out, could then be far off."]}, "run_times": {"this_property": ["r²SCAN+rVV10 finite-difference Γ-point phonons with their ground state (8 atoms, 200 k-points): 7.2 min on 16 vCPUs (Intel Xeon).", "r²SCAN DFPT permittivity and Born charges with their ground state (8 atoms, 200 k-points, 800-point k-mesh for the field's response in a reduced basis): 3.4 min on 16 vCPUs (AMD EPYC).", "r²SCAN DFPT permittivity and Born charges with their ground state (8 atoms, 800 k-points, 3,840-point k-mesh for the field's response in a reduced basis): 12 min on 32 vCPUs (AMD EPYC).", "Together these used 9.2 vCPU-hours."]}}